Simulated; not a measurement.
{"title": "Selective deposition: H₂ [hydrogen] on what Ru(EtCp)(NC₄H₄) [(ethylcyclopentadienyl)(pyrrolyl)ruthenium] leaves on amorphous Ta₂O₅ with 4.7 OH per nm²", "notation": "A star marks what is bound to the surface. EtCp is ethylcyclopentadienyl and NC₄H₄ is pyrrolyl. Where an atom is called the face's, it may be the fragment's.", "series": [{"series": "Selective deposition: H₂ [hydrogen] on what Ru(EtCp)(NC₄H₄) [(ethylcyclopentadienyl)(pyrrolyl)ruthenium] leaves on each surface", "what_changes": "the surface"}, {"series": "Selective deposition: H₂ [hydrogen] on what each precursor leaves on amorphous Ta₂O₅ with 4.7 OH per nm²", "what_changes": "the precursor"}, {"series": "Selective deposition: each co-reactant on what Ru(EtCp)(NC₄H₄) [(ethylcyclopentadienyl)(pyrrolyl)ruthenium] leaves on amorphous Ta₂O₅ with 4.7 OH per nm²", "what_changes": "the co-reactant"}], "method": {"slab": "The slab was cut from a glass that the learned potential PET-MAD-S 1.6 quenched from the melt, and that r²SCAN+rVV10 relaxed to zero stress. Its lower part is held, and carries three split water molecules. That potential placed the water, and annealed the slab, and r²SCAN+rVV10 then chose among several forms. It carries the product of the fastest first reaction that was found, O–H* + Ru(EtCp)(NC₄H₄) → O–Ru(EtCp)* + pyrrole. For this record DFT relaxed all but the 49 held atoms of the slab's 118 (RuTa₂₄C₇H₂₀O₆₆), in a periodic cell of 11.13 by 11.42 Å at 92° (1.27 nm²) that is 27.5 Å high.", "dft": "Plane-wave PAW DFT, with a cutoff of 540 eV (around which the plane waves fade out), the Γ point alone, Gaussian smearing of 0.01 eV and a dipole correction. Each gas is one molecule in a box, at the same cutoff. Structures were converged on r²SCAN+rVV10's own forces, to 0.03 eV/Å unless a doubt says otherwise, by our optimiser, in which a learned potential only chooses the next point. Each energy is then a single point with a search for lower electronic states, magnetic ones included. The values in HSE06-D3(BJ), optB88-vdW, rev-vdW-DF2 and ωB97M-V are such single points on r²SCAN+rVV10's structures, and not those methods' own minima or saddles. ωB97M-V was run only where r²SCAN+rVV10 gives the slab a gap of over 1.2 eV in all the states concerned.", "search_for_poses": "The bound state is the lowest unreacted one that the searches for reactions met, so only places near the reacting sites were tried.", "search_for_reactions": "The sorts of reaction were chosen by rule, from the molecule's groups and the face's sites. Each was searched with the potential PET-MAD (PET-MAD-S 1.6, learned from r²SCAN without spin), with D3(BJ) added, from many docked starts at a few sites of each kind, by climbing from half-made bonds and by driving them. A second search with a learned potential proposed further paths. DFT followed the likeliest paths of the likeliest sorts, going by their tops and by how firmly their products are held. A product is its own path's, and a lower one may lie at another site. A saddle has a negative curvature in DFT, and was followed down on both sides. No barrier was searched for between the gas, the bound state and a path's own start. A lower path, or another reaction altogether, may exist.", "warnings": "The optimiser's points go through the program's interface for dynamics, which can warn of a trajectory's energy whenever the search jumps to an unrelated structure. A real change of electronic state at a given structure shows against its single point, and is then listed as a doubt.", "states": "All of these are r²SCAN+rVV10's, unless a key names another method. An atom's number is its place in the cell, and a bonded neighbour is any atom within about 1.3 times the sum of the covalent radii, which at a saddle can be a mere contact. Energies count from the surface before the step, with any arriving gas far away. An imaginary wavenumber is from DFT's curvature along a direction that the optimiser's model gave, so its size is a lower limit. A slab's gap and edges are those of the whole thin slab at its k-points, surface states and underside included, so they aren't the material's own. Where a molecule has no bound empty level, its LUMO is a state of its box. The dipole is the whole cell's, and is positive where its positive end is on top. Lists of vibrations hold the other atoms still, and so can give a smaller imaginary one. Positions are those of the molecule and the atoms that hold it, with the vacuum along +z."}, "known_errors": ["This method's transition states missed our check against measurements: r²SCAN+rVV10 put 18 of 19, mostly of small molecules on silicon and metals, lower against the gas than experiments do, and was off by 0.38 eV on average (76% of their mean size, or 3.7 decades in a rate at 250 °C), and rev-vdW-DF2 by 0.30 eV (59%). A second check judged r²SCAN+rVV10's mean errors by pass marks that we fixed beforehand. Its measurements are mostly of small molecules, and its desorptions mostly of weakly bound ones, near 200 K. The 55 free-energy barriers to desorption from metals were 22% off, mostly too high, which passes, but is no better than guessing one value for all (rev-vdW-DF2 was 30% off, mostly too low, and misses). Without Au and Ag r²SCAN+rVV10's error is 32%, which would miss. The 31 on bare oxides and graphite were 18% off, which passes (rev-vdW-DF2 was 29% off, and misses). The 20 prefactors of desorption were 1.5 decades off, mostly too high, which only just passes, but is no better than guessing one value for all. The 16 free-energy barriers to a first reaction on metals were 26% off, mostly too low, which misses (rev-vdW-DF2 was 26% off, mostly too low, and misses). The 14 free-energy barriers to a layer's decomposition on metals were 51% off, mostly too high, which misses, and is no better than guessing one value for all (rev-vdW-DF2 was 50% off, and misses). The worst was four times too high, in a perfect layer that left its fragments no free site, and 3 more layers gave no value. The 10 chances that a precursor reacts at a collision were 4.2 decades off, too high in 8, which misses, and is no better than guessing one value for all (rev-vdW-DF2 was 4.0 decades off, too high in 8, and misses). About half of those references are our estimates from the dose that saturates a face, whereas the calculation is for its best site. The 12 chances that H₂ or CH₄ reacts at a collision with a metal were 1.6 decades off, too high in 12, which passes (rev-vdW-DF2 was 1.0 decades off, too high in 10, and passes). The 43 full layers' densities were 27% off, which misses. On metals the outcome was right for 42 of 43 molecules that react on heating, and 18 of 27 that leave whole, which misses. Another 5 of its slowest cases hadn't ended. No rate was checked for a precursor of Mo, Ru or Hf, on a native oxide, or for any precursor on a layer.", "In r²SCAN+rVV10, 39 bound states moved by 0.02 eV on average (1% of the binding), and by 0.2 eV at most. The tops of 34 fastest reactions moved by 0.11 eV (11% of the barrier): four were lower by 0.1 to 0.5 eV, and three were higher, the worst by 0.8 and 1.2 eV. Once a slower reaction's top fell by 0.5 eV, which made it the fastest. Both searches share their potentials and their rules for sites, so they can miss the same path.", "Outside the rates, energies are electronic ones, extrapolated to no smearing, with no zero-point, thermal or entropy terms and no spin–orbit coupling. They hold for this slab and coverage, and the slab's size wasn't varied for this case.", "The face is one ideal slab, without steps, defects or impurities other than any that its description names, and it carries one such molecule in each cell.", "These are calculated steps on ideal slabs, and no forecast of whether or where a film grows, even where the methods agree. A rule that we built on such steps called 22 of 50 published cases of selective deposition rightly (44%), where always saying “no selectivity” gets 25.", "The Ta₂O₅ slab isn't in its lowest form. The values here count from the slab as it was prepared, unless they say otherwise."], "doubts": ["This is one patch of 1.3 nm² of one glass, whose sites differ from each other and from other patches'.", "The fragment is taken as given. By r²SCAN+rVV10 at 250 °C and 10 Pa it forms at 10^0.1 s⁻¹ for each site. That first reaction has doubts of its own."], "binding": {"value": {"quantity": "adsorption energy, which is negative where it binds. With its sign turned it's the barrier to desorption, if none lies in the way of adsorption", "eV": {"r²SCAN+rVV10": -0.41, "HSE06-D3(BJ)": -0.38, "optB88-vdW": -0.3, "rev-vdW-DF2": -0.31, "ωB97M-V": -0.45}, "agreement": "The slab's 5 methods with dispersion agree on the sign, and span 0.15 eV, or 37% of r²SCAN+rVV10's value."}, "held_by": "2 bonds between its H and the face's Ru", "shortest_distances_Å": {"its H to the face's Ru": 1.74}, "its_most_stretched_bond": "H–H, by 15%", "states": {"the surface alone": {"bonded_neighbours_Å": {"Ru102": "O70 2.08, O100 2.15, C108 2.09, C103 2.10, C109 2.12, C107 2.12, C104 2.12"}, "bader_charges_e": {"Ru102": 0.83}, "gap_eV": {"r²SCAN+rVV10": 2.14, "HSE06-D3(BJ)": 3.22}, "band_edges_from_the_vacuum_eV": {"r²SCAN+rVV10": {"highest_filled": -4.79, "lowest_empty": -2.65}, "HSE06-D3(BJ)": {"highest_filled": -5.56, "lowest_empty": -2.34}}, "dipole_e_Å": 0.5}, "the free molecule": {"bonded_neighbours_Å": {"H119": "H120 0.74", "H120": "H119 0.74"}, "bader_charges_e": {"H119": 0.0, "H120": 0.0}, "homo_lumo_gap_eV": {"r²SCAN+rVV10": 10.91, "HSE06-D3(BJ)": 11.49}}, "the bound molecule": {"bonded_neighbours_Å": {"Ru102": "H120 1.74, H119 1.78, C108 2.13, C107 2.13, C104 2.14, C103 2.14, C109 2.15, O70 2.18, O100 2.19", "H119": "H120 0.85, Ru102 1.78", "H120": "H119 0.85, Ru102 1.74"}, "bader_charges_e": {"Ru102": 0.83, "H119": -0.02, "H120": 0.01, "sum over the atoms from the gas": -0.01}, "gap_eV": {"r²SCAN+rVV10": 2.32, "HSE06-D3(BJ)": 3.36}, "dipole_e_Å": 0.5}}, "vibrations": {"method": "r²SCAN+rVV10, harmonic, with imaginary wavenumbers written as negative", "moving_atoms": "H2", "zero_point_energy_less_the_reactants_eV": 0.16, "wavenumbers_per_cm": [2965, 1676, 1002, 594, 426, 322]}, "positions_Å": "Ru102 1.98 9.93 16.93; H119 3.43 10.81 17.47; H120 3.10 10.44 18.16"}, "reactions": [{"sort": "transfer of its hydrogen to the fragment's EtCp", "equation": "Ru(EtCp)* + H₂ → RuH* + EtCpH", "reacting_bonds": {"where_the_path's_search_began": "at the grafted Ru, with the molecule's hydrogen going straight to the EtCp", "bonds_to_form": ["H120–C103", "Ru102–H119"], "bonds_to_break": ["H119–H120"], "bonds_free_to_break_or_stay": ["Ru102–C103", "Ru102–C104", "Ru102–C107", "Ru102–C108", "Ru102–C109"]}, "outcome": "One saddle was found on the path.", "doubts": ["Some of these results are doubtful; see the notes after them."], "values": [{"quantity": "barrier, from the bound molecule to the highest saddle", "eV": {"r²SCAN+rVV10": 1.33, "HSE06-D3(BJ)": 1.43, "optB88-vdW": 1.17, "rev-vdW-DF2": 1.16, "ωB97M-V": 1.65}, "agreement": "The slab's 5 methods with dispersion span 0.49 eV, or 37% of r²SCAN+rVV10's value."}, {"quantity": "energy of the highest saddle, from the reactants apart", "eV": {"r²SCAN+rVV10": 0.92, "HSE06-D3(BJ)": 1.06, "optB88-vdW": 0.87, "rev-vdW-DF2": 0.85, "ωB97M-V": 1.2}, "agreement": "The slab's 5 methods with dispersion agree on the sign, and span 0.35 eV, or 38% of r²SCAN+rVV10's value."}, {"quantity": "reaction energy with all the products on the surface, from the reactants apart", "eV": {"r²SCAN+rVV10": -0.03, "HSE06-D3(BJ)": 0.1, "optB88-vdW": -0.07, "rev-vdW-DF2": -0.07, "ωB97M-V": 0.34}, "agreement": "The slab's 5 methods with dispersion disagree on the sign, and span 0.41 eV."}, {"quantity": "reaction energy with the by-product in the gas, from the reactants apart", "eV": {"r²SCAN+rVV10": 2.08, "HSE06-D3(BJ)": 2.34, "optB88-vdW": 2.13, "rev-vdW-DF2": 1.98, "ωB97M-V": 2.25}, "agreement": "The slab's 5 methods with dispersion agree on the sign, and span 0.36 eV, or 17% of r²SCAN+rVV10's value."}, {"quantity": "desorption energy of the by-product, which includes the surface's relaxation afterwards, with no barrier searched for", "eV": {"r²SCAN+rVV10": 2.12, "HSE06-D3(BJ)": 2.24, "optB88-vdW": 2.2, "rev-vdW-DF2": 2.05, "ωB97M-V": 1.92}, "agreement": "The slab's 5 methods with dispersion agree on the sign, and span 0.32 eV, or 15% of r²SCAN+rVV10's value."}], "states": [{"state": "the path's start", "is": "a minimum", "energy_eV": -0.35, "lengths_Å": {"H120–C103": 2.82, "Ru102–H119": 1.77, "H119–H120": 0.86, "Ru102–C103": 2.15, "Ru102–C104": 2.13, "Ru102–C107": 2.13, "Ru102–C108": 2.13, "Ru102–C109": 2.16}, "other_bonds_since_the_reactants": "Ru102–H120 formed"}, {"state": "the saddle", "is": "a saddle", "energy_eV": 0.92, "lengths_Å": {"H120–C103": 1.1, "Ru102–H119": 1.55, "H119–H120": 2.73, "Ru102–C103": 2.46, "Ru102–C104": 2.11, "Ru102–C107": 2.15, "Ru102–C108": 2.35, "Ru102–C109": 2.31}, "angles_deg": {"H119–H120–C103": 93, "Ru102–C103–H120": 85, "H120–H119–Ru102": 69, "C103–Ru102–H119": 93, "C104–Ru102–H119": 80, "C107–Ru102–H119": 109, "C108–Ru102–H119": 142, "C109–Ru102–H119": 130}, "imaginary_wavenumber_per_cm": 35, "bonded_neighbours_Å": {"Ru102": "H119 1.55, O70 2.07, O100 2.11, C104 2.11, C107 2.15, C109 2.31, C108 2.35, C103 2.46", "C103": "H120 1.10, H110 1.10, C104 1.52, C109 1.53, Ru102 2.46", "C104": "C107 1.42, C105 1.49, C103 1.52, Ru102 2.11", "C107": "H116 1.08, C104 1.42, C108 1.44, Ru102 2.15", "C108": "H117 1.08, C109 1.38, C107 1.44, Ru102 2.35", "C109": "H118 1.08, C108 1.38, C103 1.53, Ru102 2.31", "H119": "Ru102 1.55", "H120": "C103 1.10"}, "bader_charges_e": {"Ru102": 0.83, "C103": -0.01, "C104": -0.09, "C107": -0.12, "C108": -0.07, "C109": -0.15, "H119": -0.09, "H120": 0.02}, "gap_eV": {"r²SCAN+rVV10": 1.59, "HSE06-D3(BJ)": 2.76}, "dipole_e_Å": 0.78}, {"state": "the path's end", "is": "a minimum", "energy_eV": -0.03, "lengths_Å": {"H120–C103": 1.09, "Ru102–H119": 1.54, "H119–H120": 2.15, "Ru102–C103": 2.75, "Ru102–C104": 2.26, "Ru102–C107": 2.11, "Ru102–C108": 2.09, "Ru102–C109": 2.19}, "bonded_neighbours_Å": {"Ru102": "H119 1.54, O70 2.09, O100 2.10, C108 2.09, C107 2.11, C109 2.19, C104 2.26", "C103": "H120 1.09, H110 1.10, C109 1.51, C104 1.52", "C104": "C107 1.41, C105 1.49, C103 1.52, Ru102 2.26", "C107": "H116 1.08, C104 1.41, C108 1.46, Ru102 2.11", "C108": "H117 1.08, C109 1.41, C107 1.46, Ru102 2.09", "C109": "H118 1.08, C108 1.41, C103 1.51, Ru102 2.19", "H119": "Ru102 1.54", "H120": "C103 1.09"}, "bader_charges_e": {"Ru102": 0.86, "C103": 0.07, "C104": -0.08, "C107": -0.14, "C108": -0.13, "C109": -0.09, "H119": -0.06, "H120": 0.01}, "gap_eV": {"r²SCAN+rVV10": 2.36, "HSE06-D3(BJ)": 3.45}, "dipole_e_Å": 0.58}, {"state": "the surface after the step", "is": "a minimum", "lengths_Å": {"Ru102–H119": 1.57}, "bonded_neighbours_Å": {"Ru102": "H119 1.57, O70 2.02, O81 2.15, O100 2.16, O46 2.19, O80 2.33", "H119": "Ru102 1.57"}, "bader_charges_e": {"Ru102": 0.92, "H119": -0.17}, "gap_eV": {"r²SCAN+rVV10": 1.5, "HSE06-D3(BJ)": 2.54}, "band_edges_from_the_vacuum_eV": {"r²SCAN+rVV10": {"highest_filled": -4.62, "lowest_empty": -3.13}, "HSE06-D3(BJ)": {"highest_filled": -5.38, "lowest_empty": -2.84}}, "dipole_e_Å": 0.22, "other_bonds_since_the_reactants": "O46–Ru102, O80–Ru102 and O81–Ru102 formed"}, {"state": "the leaving gas", "is": "a molecule of C₇H₁₀", "lengths_Å": {"H120–C103": 1.1}, "bonded_neighbours_Å": {"C103": "H120 1.10, H110 1.10, C109 1.50, C104 1.50", "C104": "C107 1.35, C105 1.49, C103 1.50", "C107": "H116 1.08, C104 1.35, C108 1.46", "C108": "H117 1.08, C109 1.35, C107 1.46", "C109": "H118 1.08, C108 1.35, C103 1.50", "H120": "C103 1.10"}, "bader_charges_e": {"C103": 0.01, "C104": -0.04, "C107": -0.05, "C108": -0.04, "C109": -0.05, "H120": 0.02}, "homo_lumo_gap_eV": {"r²SCAN+rVV10": 3.97, "HSE06-D3(BJ)": 4.78}}], "vibrations_at_its_top": {"method": "r²SCAN+rVV10, harmonic, with imaginary wavenumbers written as negative", "moving_atoms": "C7H11ORu", "zero_point_energy_less_the_reactants_eV": 0.21, "wavenumbers_per_cm": [3223, 3205, 3185, 3097, 3090, 3053, 3019, 3012, 2948, 2914, 2215, 1500, 1495, 1492, 1469, 1456, 1414, 1391, 1387, 1339, 1307, 1267, 1228, 1188, 1107, 1092, 1068, 1055, 1038, 970, 963, 923, 915, 909, 844, 819, 791, 774, 761, 709, 673, 633, 576, 477, 469, 402, 340, 277, 272, 259, 220, 209, 157, 145, 113, 84, 76, 50, 36, -53]}, "positions_Å": {"the saddle": "Ru102 2.18 9.51 16.83; C103 1.03 10.11 18.93; C104 1.29 11.14 17.84; C105 1.91 12.47 18.08; C106 0.91 13.48 18.66; C107 0.47 10.81 16.72; C108 -0.17 9.54 16.96; C109 0.33 9.01 18.14; H110 0.39 10.46 19.75; H111 2.30 12.86 17.13; H112 2.77 12.37 18.74; H113 1.39 14.44 18.83; H114 0.50 13.13 19.62; H115 0.07 13.62 17.98; H116 0.30 11.43 15.85; H117 -0.82 9.03 16.27; H118 0.08 8.04 18.54; H119 3.44 10.35 17.18; H120 1.98 9.81 19.41", "the surface after the step": "O46 0.79 9.79 12.92; O70 2.84 10.16 14.89; O80 3.12 7.16 13.98; O81 0.16 6.98 14.76; O100 2.64 8.01 16.37; Ru102 1.49 8.67 14.67; H119 0.49 9.59 15.47"}, "notes_on_the_results": {"doubts": ["Another proposed path, which might be lower, came to nothing in DFT. It reacted in another way first."]}}, {"sort": "scission of its H–H bond across the fragment's bond to the face", "equation": "Ru(EtCp)* + H₂ → RuH(EtCp)* + H*, with that H on an atom that held the fragment", "reacting_bonds": {"where_the_path's_search_began": "with its hydrogen going to an O atom bonded to one Ru and two Ta", "bonds_to_form": ["H120–O70", "Ru102–H119"], "bonds_to_break": ["H119–H120"], "bonds_free_to_break_or_stay": ["Ru102–O70"]}, "outcome": "One saddle was found on the path.", "values": [{"quantity": "barrier, from the bound molecule to the highest saddle", "eV": {"r²SCAN+rVV10": 1.32, "HSE06-D3(BJ)": 1.27, "optB88-vdW": 1.27, "rev-vdW-DF2": 1.23}, "agreement": "The slab's 4 methods with dispersion span 0.09 eV, or 7% of r²SCAN+rVV10's value."}, {"quantity": "energy of the highest saddle, from the reactants apart", "eV": {"r²SCAN+rVV10": 0.92, "HSE06-D3(BJ)": 0.9, "optB88-vdW": 0.97, "rev-vdW-DF2": 0.92}, "agreement": "The slab's 4 methods with dispersion agree on the sign, and span 0.07 eV, or 8% of r²SCAN+rVV10's value."}, {"quantity": "reaction energy with all the products on the surface, from the reactants apart", "eV": {"r²SCAN+rVV10": 0.43, "HSE06-D3(BJ)": 0.48, "optB88-vdW": 0.39, "rev-vdW-DF2": 0.33}, "agreement": "The slab's 4 methods with dispersion agree on the sign, and span 0.15 eV, or 35% of r²SCAN+rVV10's value."}], "states": [{"state": "the saddle", "is": "a saddle", "energy_eV": 0.92, "lengths_Å": {"H120–O70": 1.01, "Ru102–H119": 1.66, "H119–H120": 1.66, "Ru102–O70": 2.28}, "angles_deg": {"H119–H120–O70": 129, "Ru102–O70–H120": 73, "H120–H119–Ru102": 83, "O70–Ru102–H119": 74}, "imaginary_wavenumber_per_cm": 357, "bonded_neighbours_Å": {"O70": "H120 1.01, Ta60 2.10, Ta83 2.14, Ru102 2.28", "Ru102": "H119 1.66, C108 2.10, C107 2.11, C109 2.13, C104 2.17, C103 2.24, O100 2.26, O70 2.28", "H119": "Ru102 1.66", "H120": "O70 1.01"}, "bader_charges_e": {"O70": -1.32, "Ru102": 0.69, "H119": -0.32, "H120": 0.62, "sum over the atoms from the gas": 0.3}, "gap_eV": {"r²SCAN+rVV10": 0.98, "HSE06-D3(BJ)": 1.78}, "dipole_e_Å": 0.21}, {"state": "the path's end", "is": "a minimum", "energy_eV": 0.43, "lengths_Å": {"H120–O70": 1.01, "Ru102–H119": 1.58, "H119–H120": 2.5, "Ru102–O70": 2.16}, "bonded_neighbours_Å": {"O70": "H120 1.01, Ta60 2.14, Ta83 2.17, Ru102 2.16", "Ru102": "H119 1.58, O100 2.11, O70 2.16, C108 2.14, C109 2.19, C107 2.20, C104 2.28, C103 2.33", "H119": "Ru102 1.58", "H120": "O70 1.01"}, "bader_charges_e": {"O70": -1.28, "Ru102": 0.68, "H119": -0.17, "H120": 0.65, "sum over the atoms from the gas": 0.48}, "gap_eV": {"r²SCAN+rVV10": 1.73, "HSE06-D3(BJ)": 2.51}, "dipole_e_Å": 0.37}]}], "rates": {"about": "Rates are by transition-state theory, from each named method's energies on r²SCAN+rVV10's structures, with a value for each temperature. The spread is the range of the methods' logarithms. rev-vdW-DF2 and optB88-vdW are close kin, so their agreement shows little. Gases are ideal, with their translation, rigid rotation, symmetry number and spin. Calculated vibrations are r²SCAN+rVV10's harmonic ones, of the whole molecule and of the surface's light atoms that it engages. A small imaginary one counts as real, and any under 50 cm⁻¹ is raised to that. Estimated vibrations come from a rule of ours, which turns a gas's rigid motions into soft vibrations and is fitted to calculated ones, so their prefactors are only typical ones. On 919 calculated states, most of them outside that fit, it misses the free energy's thermal part by 12% on average (about 13-fold in a rate at 280 °C), and by far more with bulky ligands, so it's shifted to match a like calculated state where there is one. Where H₂ meets a precursor's fragment, the estimate for a top or an added product is instead the median of the like calculated ones, which misses those by 7% on average. Every site is taken to cover 0.2 nm², to match the calculated one, to ignore its neighbours and to trap each molecule that strikes it while it's empty. Desorption follows from that by detailed balance. “At once” marks a constant over kT/h, about 10¹³ s⁻¹, where this theory fails and no spread is given. A reaction's rate is how fast an unreacted site is converted for good, if that were its only reaction. A product can fall back until its by-product leaves, or until a further step uses it up, which is assumed to take a second. Only the time that a site spends unreacted is counted, so a rate can exceed that step's. The rate includes the wait for a molecule, so it can't exceed the collisions, and methods that all reach that limit may still differ on the barrier. Tunnelling, other conformers and a weakly bound molecule's free gliding are left out, so the spread isn't the whole error. These are single steps on an ideal face, and not rates of growth.", "celsius": [150, 250, 350, 450], "gas_pressure_Pa": 10, "log10_collisions_with_a_site_per_second": [5.3, 5.2, 5.2, 5.1], "the_whole_molecule": {"vibrations": "calculated", "entropy_of_adsorption_J_per_mol_K_at_250_C_and_1_bar": -122, "desorption": {"log10_prefactor_per_second_at_250_C": 15.4, "arrhenius_activation_energy_eV_at_250_C": {"r²SCAN+rVV10": 0.3, "HSE06-D3(BJ)": 0.28, "ωB97M-V": 0.35}, "log10_rate_constant_per_second": {"r²SCAN+rVV10": [11.7, 12.4, 12.9, "at once"], "rev-vdW-DF2": [12.9, "at once", "at once", "at once"], "optB88-vdW": ["at once", "at once", "at once", "at once"], "HSE06-D3(BJ)": [12.1, 12.7, "at once", "at once"], "ωB97M-V": [11.2, 12.0, 12.5, 12.9]}}, "log10_share_of_sites_taken_if_it_did_not_react": {"r²SCAN+rVV10": [-6.5, -7.2, -7.7, -8.1], "rev-vdW-DF2": [-7.7, -8.2, -8.5, -8.8], "optB88-vdW": [-7.8, -8.3, -8.6, -8.8], "HSE06-D3(BJ)": [-6.8, -7.5, -8.0, -8.3], "ωB97M-V": [-5.9, -6.8, -7.4, -7.8], "spread": [1.9, 1.5, 1.2, 1.0]}}, "reactions": [{"equation": "Ru(EtCp)* + H₂ → RuH* + EtCpH", "note": "By r²SCAN+rVV10 at 150 °C its product mostly falls back, so its rate rests on the assumed further step, and would be higher if that is quicker.", "vibrations": "calculated", "over_its_transition_state_from_the_bound_molecule": {"log10_prefactor_per_second_at_250_C": 12.6, "arrhenius_activation_energy_eV_at_250_C": {"r²SCAN+rVV10": 1.38, "rev-vdW-DF2": 1.21, "optB88-vdW": 1.22, "HSE06-D3(BJ)": 1.48, "ωB97M-V": 1.7}, "log10_rate_constant_per_second": {"r²SCAN+rVV10": [-3.8, -0.7, 1.4, 3.0], "rev-vdW-DF2": [-1.9, 0.9, 2.8, 4.1], "optB88-vdW": [-1.9, 0.8, 2.7, 4.1], "HSE06-D3(BJ)": [-5.1, -1.7, 0.6, 2.2], "ωB97M-V": [-7.6, -3.8, -1.2, 0.7], "spread": [5.7, 4.7, 4.0, 3.4]}}, "log10_reverse_rate_constant_per_second": {"r²SCAN+rVV10": [1.9, 4.1, 5.5, 6.5], "rev-vdW-DF2": [2.3, 4.3, 5.7, 6.7], "optB88-vdW": [2.1, 4.2, 5.6, 6.6], "HSE06-D3(BJ)": [2.0, 4.1, 5.5, 6.6], "ωB97M-V": [3.1, 5.0, 6.3, 7.2], "spread": [1.2, 0.9, 0.8, 0.7]}, "desorption_of_its_by_product": {"log10_prefactor_per_second_at_250_C": 18.8, "arrhenius_activation_energy_eV_at_250_C": {"r²SCAN+rVV10": 1.99, "rev-vdW-DF2": 1.92, "optB88-vdW": 2.07, "HSE06-D3(BJ)": 2.11, "ωB97M-V": 1.79}, "log10_rate_constant_per_second": {"r²SCAN+rVV10": [-4.9, -0.3, 2.7, 4.9], "rev-vdW-DF2": [-4.1, 0.3, 3.3, 5.4], "optB88-vdW": [-5.9, -1.1, 2.0, 4.3], "HSE06-D3(BJ)": [-6.3, -1.5, 1.8, 4.1], "ωB97M-V": [-2.5, 1.6, 4.3, 6.3], "spread": [3.8, 3.1, 2.5, 2.2]}}, "log10_rate_of_first_reaching_its_product_per_site_per_second": {"r²SCAN+rVV10": [-10.3, -7.9, -6.3, -5.1], "rev-vdW-DF2": [-9.5, -7.3, -5.7, -4.7], "optB88-vdW": [-9.7, -7.4, -5.9, -4.8], "HSE06-D3(BJ)": [-11.9, -9.2, -7.4, -6.1], "ωB97M-V": [-13.6, -10.6, -8.5, -7.0], "spread": [4.1, 3.3, 2.8, 2.3]}, "log10_rate_per_site_per_second_if_it_were_the_only_reaction": {"r²SCAN+rVV10": [-12.3, -11.8, -9.1, -6.8], "rev-vdW-DF2": [-11.8, -11.1, -8.2, -6.0], "optB88-vdW": [-11.9, -11.6, -9.5, -7.1], "HSE06-D3(BJ)": [-13.9, -13.3, -11.1, -8.5], "ωB97M-V": [-16.7, -13.9, -10.4, -8.0], "spread": [4.9, 2.8, 2.9, 2.5]}}, {"equation": "Ru(EtCp)* + H₂ → RuH(EtCp)* + H*, with that H on an atom that held the fragment", "note": "By r²SCAN+rVV10 at 150 °C its product mostly falls back, so its rate rests on the assumed further step, and would be higher if that is quicker.", "vibrations": "calculated and estimated", "over_its_transition_state_from_the_bound_molecule": {"log10_prefactor_per_second_at_250_C": 12.8, "log10_rate_constant_per_second": {"r²SCAN+rVV10": [-3.1, -0.1, 2.0, 3.5], "rev-vdW-DF2": [-2.0, 0.9, 2.8, 4.2], "optB88-vdW": [-2.5, 0.5, 2.4, 3.9], "HSE06-D3(BJ)": [-2.5, 0.4, 2.4, 3.8], "spread": [1.1, 1.0, 0.8, 0.7]}}, "log10_rate_per_site_per_second_if_it_were_the_only_reaction": {"r²SCAN+rVV10": [-17.4, -16.1, -15.2, -14.6], "rev-vdW-DF2": [-16.3, -15.2, -14.4, -13.9], "optB88-vdW": [-16.9, -15.7, -14.9, -14.3], "HSE06-D3(BJ)": [-18.0, -16.6, -15.6, -14.9], "spread": [1.7, 1.4, 1.2, 1.0]}}]}, "run_times": ["r²SCAN+rVV10 relaxation, with the learned potential PET-MAD choosing the steps, 10 runs (103 to 120 atoms): 137 to 817 s each on 16 vCPUs (AMD EPYC, Intel Xeon).", "r²SCAN+rVV10 single point, with a search for lower electronic states, 19 runs (103 to 120 atoms): 175 to 649 s each on 16 vCPUs (AMD EPYC, Intel Xeon).", "r²SCAN+rVV10 relaxation of a molecule in the DFT code, with the learned potential PET-MAD choosing the steps, 2 runs (2 to 17 atoms): 13 to 37 s each on 8 vCPUs (AMD EPYC).", "r²SCAN+rVV10 single point of a molecule in the DFT code, with a search for lower electronic states, 2 runs (2 to 17 atoms): 18 to 55 s each on 8 vCPUs (AMD EPYC).", "search for the step's paths with the learned potential PET-MAD and D3(BJ), 2 runs (120 atoms): 4,134 to 5,307 s each on 16 vCPUs (AMD EPYC).", "first guesses at the step's saddles with the learned potential PET-MAD and D3(BJ), 2 runs (120 atoms): 311 to 637 s each on 16 vCPUs (AMD EPYC).", "searches for saddles and their ends with a learned potential, and not DFT, 6 runs (120 atoms): 3 to 450 s each on one shared H100.", "turning groups about their bonds, with no energies, 2 runs: 3 s each on 4 vCPUs (AMD EPYC).", "checks of the proposed structures with the learned potential PET-MAD and D3(BJ), 2 runs (120 atoms): 483 to 581 s each on 8 vCPUs (AMD EPYC).", "r²SCAN+rVV10 search for saddles and their ends in the DFT code, with the learned potential PET-MAD choosing the steps, 3 runs (120 atoms): 1,821 to 7,912 s each on 32 vCPUs (AMD EPYC, Intel Xeon).", "anneals by molecular dynamics, and relaxations with a learned potential, and not DFT, 3 runs (103 to 120 atoms): 35 to 69 s each on one shared H100.", "rev-vdW-DF2 single point of a molecule in the DFT code, with a search for lower electronic states, 2 runs (2 to 17 atoms): 10 to 35 s each on 8 vCPUs (AMD EPYC, Intel Xeon).", "optB88-vdW single point of a molecule in the DFT code, with a search for lower electronic states, 2 runs (2 to 17 atoms): 10 to 113 s each on 8 vCPUs (AMD EPYC, Intel Xeon).", "HSE06-D3(BJ) single point of a molecule in the DFT code, with a search for lower electronic states, 2 runs (2 to 17 atoms): 9 to 43 s each on 8 vCPUs (AMD EPYC, Intel Xeon).", "rev-vdW-DF2 single point, with a search for lower electronic states (118 atoms): 63 s on 16 vCPUs (AMD EPYC).", "optB88-vdW single point, with a search for lower electronic states (118 atoms): 80 s on 16 vCPUs (AMD EPYC).", "HSE06-D3(BJ) single point, with a search for lower electronic states (118 atoms): 1,074 s on 16 vCPUs (Intel Xeon).", "rev-vdW-DF2 single points on 3 structures in the DFT code, with a search for lower electronic states, 2 runs (120 atoms): 167 to 177 s each on 16 vCPUs (AMD EPYC).", "optB88-vdW single points on 3 structures in the DFT code, with a search for lower electronic states, 2 runs (120 atoms): 508 to 932 s each on 16 vCPUs (Intel Xeon).", "HSE06-D3(BJ) single points on 3 structures in the DFT code, with a search for lower electronic states, 2 runs (120 atoms): 3,013 to 3,933 s each on 16 vCPUs (Intel Xeon).", "ωB97M-V single point of a molecule in the DFT code, with a search for lower electronic states, 2 runs (2 to 17 atoms): 25 to 128 s each on 8 vCPUs (AMD EPYC, Intel Xeon).", "a run of the DFT code that needed more memory, 2 runs (103 to 118 atoms): 2,069 to 2,542 s each on 16 vCPUs (Intel Xeon).", "ωB97M-V single point, with a search for lower electronic states (118 atoms): 866 s on 32 vCPUs (AMD EPYC).", "rev-vdW-DF2 single points on 4 structures in the DFT code, with a search for lower electronic states (120 atoms): 490 s on 16 vCPUs (Intel Xeon).", "optB88-vdW single points on 4 structures in the DFT code, with a search for lower electronic states (120 atoms): 599 s on 16 vCPUs (Intel Xeon).", "HSE06-D3(BJ) single points on 4 structures in the DFT code, with a search for lower electronic states (120 atoms): 11,586 s on 16 vCPUs (Intel Xeon).", "ωB97M-V single points on 4 structures in the DFT code, with a search for lower electronic states (120 atoms): 4,573 s on 32 vCPUs (AMD EPYC).", "r²SCAN+rVV10 force constants by finite differences in the DFT code, 12 runs (103 to 120 atoms): 195 to 2,015 s each on 16 vCPUs (AMD EPYC, Intel Xeon).", "r²SCAN+rVV10 force constants by finite differences in the DFT code, 2 runs (2 to 17 atoms): 25 to 934 s each on 8 vCPUs (AMD EPYC, Intel Xeon)."]}